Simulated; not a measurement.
{"formula": "SrLaIn2", "space_group": "Pmmm", "property": "plasma frequency and Fermi velocity", "method": {"name": "r²SCAN", "program": "The DFT code and BoltzTraP2 26.3.1", "known_error": "In our tests on 28 metals, its plasma frequencies missed the measured ones by 13% in the median and were mostly too high, most of all in the magnets Fe and FeSn, at 1.7 and 2.6 times the measured."}, "notes": ["BoltzTraP2 interpolated the bands from 1781 irreducible k-points. The sums over the Fermi surface are at 300 K, without spin–orbit coupling. The plasma frequency is Drude's, unscreened. All electrons are taken to have one mean free path λ, which isn't calculated. Correlations that make electrons heavier are left out."], "caution": "The crystal's structure or ground state is in some doubt; see the notes after the results.", "structure": {"cell": {"a": 3.69, "b": 4.668, "c": 7.425}, "sites": [["Sr", "1a", 0, 0, 0], ["La", "1c", 0, 0, 0.5], ["In", "2t", 0.5, 0.5, 0.2723]], "relaxed_in": "r²SCAN", "starting_structure": "a calculated one from the Alexandria database"}, "values": {"plasma_frequency_eV": 3.57, "rms_fermi_velocity_1e5_m_per_s": 5.9, "resistivity_times_mean_free_path_1e-16_ohm_m2": 24.7, "lowest_plasma_frequency_eV": 2.79, "highest_plasma_frequency_eV": 4.51, "resistivity_times_mean_free_path_along_best_axis_1e-16_ohm_m2": 15.8, "resistivity_times_mean_free_path_along_worst_axis_1e-16_ohm_m2": 43.0}, "ground_state": {"method": "r²SCAN", "program": "dft", "energy_above_hull_meV_per_atom": 43, "magnetic_order": "none"}, "notes_on_the_results": {"notes": ["The plasma frequency is 4.51 eV along a, 3.19 along b and 2.79 along c, with a root mean square of 3.57. On their own k-mesh, these sums have 0.45 states per eV and atom at the Fermi level.", "The resistivity times λ is 15.8 × 10⁻¹⁶ Ω m² along a, 28.5 along b and 43.0 along c, with a harmonic mean of 24.7.", "The remaining notes are on the crystal's structure and ground state.", "Started from a learned potential's guess instead, DFT relaxes the crystal into another form, with space group P4/mmm and 32.15 Å³ per atom, which is 15 meV per atom lower.", "Another structure of this formula, one built by analogy with a form of SrLaGa₂, in space group P2_1/m, lies 36 meV per atom below the crystal."]}, "run_times": {"this_property": ["r²SCAN single point with band energies, 5 runs (4 atoms, 336 k-points): from 9 s (bands at 108 k-points) to 22 s (bands at 273 k-points) on 4 vCPUs (Intel Xeon), summing to 78 s.", "r²SCAN single point with band energies, 2 runs (4 atoms, 336 k-points): 8 s (bands at 675 k-points) and 14 s (bands at 1,781 k-points) on 16 vCPUs (Intel Xeon).", "BoltzTraP2, band interpolation and Boltzmann transport, 4 runs (4 atoms): from 6 s (4 bands, 108 irreducible k-points) to 23 s (5 bands, 1,781 irreducible k-points) on 4 vCPUs (AMD EPYC), summing to 47 s.", "Together these used 14 vCPU-minutes."]}}